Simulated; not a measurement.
{"material": "amorphous SiO₂/largely crystalline HfO₂ with an oxide layer of 75% Mg and 25% Ca", "family": "dipole layers between amorphous silica and largely crystalline hafnia", "design": {"dopant": "Mg", "codopant": "Ca", "share": 25}, "added_cations_1e14_per_cm2": {"Ca": 1.81, "Mg": 5.44}, "method": "Learned potentials made this structure. NEP89 quenched the two films, and PET-MAD relaxed them, and then, with every mass set to 25 u, melted the middle of the stack at 5000 K, held it at 3200 K for 4.5 ps, cooled it to 1400 K in 9 ps and then to 100 K, and relaxed it. r²SCAN at 500 eV (PAW, Γ point, dipole correction) then relaxed it for up to 12 steps, towards 0.12 eV/Å. Atoms tagged 0 stayed where the potentials put them, and those tagged 2 moved as one body. The undoped stacks' and crystalline oxides' values were calculated beforehand in the DFT code, with the same PAW files. A threshold shift is the vacuum step of a blank, which is the same stack with a layer of HfO₂, less this stack's.", "check_against_measurements": "This method missed its check: for six elements, differences between mean shifts were 0.32 V off, where 0.25 was allowed and predicting no change gives 0.44. That supports a large change's direction, and not its size. The other quantities are unchecked. No measured shift was compared for Ca.", "limits": "There is no silicon channel, gate metal or fixed charge, and the layer was put at the interface by hand. The potentials have no explicit long-range electrostatics. PET-MAD's energies favour large dipoles more than r²SCAN's do, so it probably exaggerates differences between layers. The slab's free faces can set its gap. The melt's height is fixed by an assumed volume for each oxide, which the added thickness mostly repeats.", "note": "This is one small glass. Its step scatters from glass to glass by 0.6 to 1.2 V, depending on the layer, so only the mean of many is a prediction. A state's shares are as the DFT code divides it among the atoms, and another division would give other shares.", "zero_of_the_shifts": "The blank only adds HfO₂ to HfO₂, which should shift nothing, yet its vacuum step lies 0.26 ± 0.05 V from that of the stack with no layer, for an unknown cause. So the zero of these shifts is unsure by about that much, and those from the blank were mostly more negative than the measured ones.", "threshold_shift_of_all_cells_V": {"mean": -0.391, "standard_error": 0.074, "cells": 128, "mean_from_the_stack_with_no_layer": -0.126}, "r2SCAN": {"vacuum_step_hafnia_less_silica_eV": 0.662, "slab_gap_eV": 3.147, "highest_filled_state_shares": {"O": 0.95, "Si": 0.0, "Hf": 0.04, "Mg": 0.01, "Ca": 0.0}, "lowest_empty_state_shares": {"O": 0.63, "Si": 0.18, "Hf": 0.0, "Mg": 0.03, "Ca": 0.15}, "threshold_shift_V": -2.567, "largest_force_left_eV_per_angstrom": 0.072, "dopants": {"Ca": {"effective_coordination_number": 3.73, "oxygen_bond_angstrom": 2.316, "share_of_its_oxygens_on_Si": 0.89, "share_of_its_oxygens_on_Hf": 0.22}, "Mg": {"effective_coordination_number": 4.01, "oxygen_bond_angstrom": 2.022, "share_of_its_oxygens_on_Si": 0.71, "share_of_its_oxygens_on_Hf": 0.52}}, "Si_O_Si_bridges": 38, "oxygens_on_one_Si": 20, "O_O_bonds": 0}, "structure_from_the_learned_potentials": {"cell_angstrom": [10.5, 10.5, 28.0], "elements": "O O O O O Si O Si O O O O Si O Si O Si O Si O O O O Si O Si Si Si O Si O O O Si O Si Si O Si Si O O Si O O Si O Si O O O O O O O Si Si O O O O Si O O O O O O Si O O Si O Hf O O O O Hf Hf O O Hf O O Hf O O Hf O Hf O O O O O Hf O Hf O O O O O O O Hf O O O Hf Hf Hf O O Hf O Hf Hf O O O Hf Hf Hf O O O O O O Hf Hf Hf O O Hf O O O O O O Hf O Mg O Mg Mg O O Mg O Ca O Mg O O Mg Ca", "tags": "0001011101010110011000000001011011100000001011011100110001011111101111011222212112112211212122221211222212212112211212122211112221121112111112121111111111111111", "positions_angstrom": [[1.98, 3.914, 7.832], [7.871, 2.614, 7.95], [5.545, 5.747, 6.454], [4.273, 6.85, 8.644], [4.013, 0.08, 5.874], [2.3, 5.246, 14.023], [3.281, 5.352, 10.327], [1.781, 5.756, 10.959], [9.98, 6.447, 5.072], [0.601, 9.24, 13.922], [4.756, 4.007, 8.222], [5.986, 0.362, 15.565], [0.583, 4.335, 8.562], [5.564, 8.567, 10.402], [9.693, 7.429, 11.308], [0.914, 9.46, 8.812], [7.845, 2.907, 6.335], [1.828, 5.177, 12.456], [2.114, 10.417, 9.466], [8.814, 4.104, 5.814], [8.344, 1.584, 5.5], [6.611, 7.559, 8.131], [1.002, 4.284, 5.418], [5.262, 9.753, 6.49], [1.362, 9.98, 6.298], [8.335, 0.04, 6.022], [10.143, 5.045, 5.913], [0.062, 0.12, 14.525], [5.351, 8.254, 5.867], [7.55, 5.301, 10.666], [1.823, 3.791, 14.583], [2.798, 0.661, 8.126], [9.255, 7.0, 12.821], [4.184, 8.842, 16.227], [6.157, 3.8, 15.15], [9.176, 7.733, 5.711], [5.084, 4.227, 6.652], [10.095, 8.07, 7.008], [2.203, 3.553, 6.244], [0.196, 9.522, 7.363], [6.27, 3.27, 6.084], [4.989, 9.603, 8.077], [7.667, 4.141, 15.589], [9.394, 0.018, 7.277], [8.755, 1.229, 10.126], [4.568, 5.332, 9.302], [2.123, 1.965, 5.939], [4.188, 9.055, 11.367], [3.632, 10.217, 16.982], [6.037, 5.436, 10.01], [6.756, 10.362, 6.361], [8.835, 9.25, 5.093], [0.828, 7.119, 11.076], [3.97, 8.755, 14.646], [10.26, 2.956, 8.734], [2.582, 0.539, 6.526], [6.294, 7.138, 6.584], [4.594, 10.328, 12.208], [7.734, 7.048, 5.903], [3.645, 7.8, 12.25], [8.208, 3.897, 10.188], [7.896, 6.314, 13.445], [1.79, 6.504, 14.875], [3.182, 9.352, 10.098], [1.499, 0.803, 10.656], [10.331, 5.324, 7.515], [8.805, 2.963, 15.616], [0.798, 4.869, 10.038], [8.77, 2.633, 9.316], [5.646, 8.605, 16.823], [3.7, 4.014, 5.836], [5.218, 8.15, 8.866], [8.984, 2.324, 19.135], [1.916, 7.3, 21.4], [5.414, 0.618, 22.928], [0.166, 0.931, 21.101], [5.413, 3.425, 22.866], [8.986, 4.957, 19.121], [8.917, 2.05, 21.395], [5.578, 0.921, 17.502], [10.448, 1.124, 13.202], [1.914, 0.618, 22.923], [3.749, 3.692, 18.708], [7.043, 2.365, 17.352], [5.417, 8.678, 22.874], [5.417, 7.302, 21.404], [3.275, 7.748, 17.06], [3.901, 2.046, 14.108], [3.667, 9.966, 22.499], [10.395, 0.036, 17.889], [0.168, 9.968, 22.497], [3.911, 2.297, 17.085], [3.665, 0.932, 21.108], [8.916, 5.865, 22.925], [5.411, 5.864, 22.927], [7.17, 8.71, 20.922], [1.773, 0.952, 17.5], [0.166, 6.184, 21.105], [8.893, 1.365, 17.138], [5.361, 7.521, 19.314], [1.914, 5.864, 22.921], [3.665, 6.185, 21.105], [1.912, 3.425, 22.86], [7.165, 6.186, 21.112], [1.928, 4.854, 18.949], [3.659, 3.454, 20.91], [0.163, 4.714, 22.49], [5.347, 10.07, 19.017], [0.165, 8.705, 20.919], [7.649, 4.915, 17.032], [0.17, 3.724, 18.829], [3.662, 4.714, 22.491], [5.414, 2.05, 21.398], [5.402, 4.762, 18.777], [0.161, 5.035, 17.019], [7.167, 9.968, 22.503], [5.376, 2.272, 19.274], [1.914, 2.05, 21.392], [6.931, 8.632, 18.64], [1.919, 8.676, 22.869], [8.914, 3.426, 22.864], [0.161, 3.456, 20.907], [1.931, 6.18, 17.379], [4.214, 3.53, 15.341], [0.338, 8.835, 18.845], [7.556, 10.392, 17.742], [7.164, 3.459, 20.912], [7.166, 0.935, 21.114], [8.917, 8.677, 22.877], [7.289, 5.339, 12.256], [2.056, 10.006, 18.948], [7.164, 4.715, 22.496], [7.099, 3.777, 18.815], [3.744, 8.812, 18.882], [8.92, 7.758, 19.257], [8.92, 0.619, 22.925], [9.079, 6.361, 17.608], [1.952, 2.266, 19.157], [1.979, 7.482, 19.253], [7.914, 7.806, 16.967], [0.297, 2.452, 17.218], [3.674, 8.708, 20.918], [0.282, 7.537, 17.327], [8.917, 7.304, 21.405], [8.627, 6.531, 10.35], [2.133, 8.19, 13.868], [9.141, 0.069, 15.408], [4.828, 0.348, 14.04], [7.394, 9.37, 15.785], [8.38, 5.291, 14.623], [3.946, 5.254, 14.073], [10.192, 0.354, 11.397], [1.254, 0.781, 15.485], [7.787, 9.732, 9.703], [9.402, 8.999, 10.995], [4.87, 7.04, 13.67], [3.323, 4.766, 16.836], [6.768, 7.36, 13.898], [0.175, 3.584, 15.62], [2.041, 1.962, 12.937]]}, "structure_after_r2SCAN": {"cell_angstrom": [10.5, 10.5, 28.0], "elements": "O O O O O Si O Si O O O O Si O Si O Si O Si O O O O Si O Si Si Si O Si O O O Si O Si Si O Si Si O O Si O O Si O Si O O O O O O O Si Si O O O O Si O O O O O O Si O O Si O Hf O O O O Hf Hf O O Hf O O Hf O O Hf O Hf O O O O O Hf O Hf O O O O O O O Hf O O O Hf Hf Hf O O Hf O Hf Hf O O O Hf Hf Hf O O O O O O Hf Hf Hf O O Hf O O O O O O Hf O Mg O Mg Mg O O Mg O Ca O Mg O O Mg Ca", "tags": "0001011101010110011000000001011011100000001011011100110001011111101111011222212112112211212122221211222212212112211212122211112221121112111112121111111111111111", "positions_angstrom": [[1.98, 3.914, 7.832], [7.871, 2.614, 7.95], [5.545, 5.747, 6.454], [4.286, 6.856, 8.629], [4.013, 0.08, 5.874], [2.676, 5.044, 13.83], [3.312, 5.297, 10.251], [1.841, 5.757, 10.881], [9.98, 6.447, 5.072], [0.954, 8.991, 13.446], [4.756, 4.007, 8.222], [6.485, 0.005, 15.243], [0.583, 4.335, 8.562], [5.629, 8.597, 10.375], [9.818, 7.421, 11.148], [0.914, 9.46, 8.812], [7.845, 2.907, 6.335], [1.929, 5.342, 12.41], [2.172, 10.345, 9.428], [8.814, 4.104, 5.814], [8.344, 1.584, 5.5], [6.611, 7.559, 8.131], [1.002, 4.284, 5.418], [5.262, 9.753, 6.49], [1.362, 9.98, 6.298], [8.335, 0.04, 6.022], [10.143, 5.045, 5.913], [0.473, -0.199, 14.249], [5.351, 8.254, 5.867], [7.6, 5.337, 10.598], [2.249, 3.542, 14.258], [2.798, 0.661, 8.126], [9.493, 6.91, 12.649], [4.625, 8.562, 15.96], [6.634, 3.565, 14.794], [9.176, 7.733, 5.711], [5.084, 4.227, 6.652], [10.095, 8.07, 7.008], [2.203, 3.553, 6.244], [0.196, 9.522, 7.363], [6.27, 3.27, 6.084], [4.989, 9.603, 8.077], [8.129, 3.865, 15.29], [9.394, 0.018, 7.277], [8.779, 1.223, 10.11], [4.604, 5.336, 9.275], [2.123, 1.965, 5.939], [4.184, 8.949, 11.282], [4.122, 9.979, 16.655], [6.087, 5.461, 9.945], [6.756, 10.362, 6.361], [8.835, 9.25, 5.093], [0.921, 7.133, 10.808], [4.384, 8.491, 14.385], [10.26, 2.956, 8.734], [2.582, 0.539, 6.526], [6.294, 7.138, 6.584], [4.378, 10.268, 12.129], [7.734, 7.048, 5.903], [3.818, 7.6, 12.078], [8.218, 3.896, 10.185], [8.183, 6.25, 13.36], [2.244, 6.235, 14.825], [3.216, 9.203, 9.972], [1.636, 0.744, 10.618], [10.331, 5.324, 7.515], [9.263, 2.702, 15.242], [0.83, 4.807, 10.049], [8.778, 2.632, 9.317], [6.068, 8.305, 16.58], [3.7, 4.014, 5.836], [5.224, 8.157, 8.858], [9.485, 1.937, 18.801], [2.432, 6.89, 21.087], [5.929, 0.207, 22.614], [0.681, 0.52, 20.788], [5.928, 3.014, 22.552], [9.494, 4.574, 18.83], [9.432, 1.64, 21.082], [6.084, 0.576, 17.205], [10.782, 0.967, 13.099], [2.429, 0.207, 22.609], [4.272, 3.353, 18.41], [7.543, 2.026, 17.005], [5.933, 8.267, 22.56], [5.932, 6.891, 21.091], [3.699, 7.489, 16.771], [4.362, 1.839, 13.892], [4.182, 9.556, 22.186], [10.875, -0.333, 17.603], [0.683, 9.558, 22.184], [4.536, 2.065, 16.748], [4.181, 0.522, 20.794], [9.432, 5.455, 22.612], [5.927, 5.454, 22.614], [7.685, 8.299, 20.609], [2.219, 0.552, 17.218], [0.681, 5.774, 20.792], [9.352, 1.0, 16.824], [5.874, 7.151, 18.999], [2.43, 5.454, 22.607], [4.181, 5.774, 20.792], [2.428, 3.014, 22.547], [7.681, 5.775, 20.799], [2.424, 4.453, 18.642], [4.175, 3.044, 20.597], [0.679, 4.303, 22.176], [5.837, 9.727, 18.745], [0.681, 8.294, 20.606], [8.118, 4.567, 16.761], [0.676, 3.341, 18.51], [4.177, 4.304, 22.178], [5.93, 1.64, 21.085], [5.92, 4.399, 18.515], [0.645, 4.679, 16.737], [7.683, 9.557, 22.19], [5.906, 1.897, 18.958], [2.43, 1.639, 21.078], [7.441, 8.284, 18.358], [2.434, 8.265, 22.556], [9.43, 3.016, 22.55], [0.676, 3.045, 20.593], [2.407, 5.859, 17.103], [4.708, 3.326, 15.064], [0.839, 8.46, 18.552], [8.032, 10.047, 17.463], [7.679, 3.048, 20.599], [7.681, 0.525, 20.8], [9.433, 8.266, 22.564], [7.316, 5.458, 12.185], [2.557, 9.611, 18.628], [7.679, 4.305, 22.183], [7.61, 3.395, 18.52], [4.284, 8.451, 18.607], [9.423, 7.383, 18.955], [9.436, 0.208, 22.611], [9.56, 6.002, 17.331], [2.45, 1.869, 18.818], [2.468, 7.091, 18.945], [8.355, 7.425, 16.689], [0.776, 2.073, 16.852], [4.19, 8.298, 20.604], [0.742, 7.199, 17.02], [9.432, 6.893, 21.092], [8.685, 6.538, 10.226], [2.462, 7.925, 13.758], [9.598, -0.311, 15.152], [5.135, 0.095, 13.915], [7.756, 8.904, 15.419], [8.747, 5.13, 14.38], [4.314, 5.058, 13.725], [10.32, 0.323, 11.328], [1.776, 0.294, 15.161], [7.789, 9.737, 9.746], [9.46, 8.987, 10.9], [5.242, 6.834, 13.413], [3.846, 4.515, 16.549], [7.142, 7.36, 13.898], [0.625, 3.268, 15.305], [2.507, 1.464, 12.795]]}, "run_times": ["melt and quench of 2 cells with the learned potential PET-MAD, 64 runs (160 atoms): 2,763 to 6,867 s each on 4 vCPUs (AMD EPYC).", "r²SCAN relaxation, 128 runs (160 atoms): 96 to 1,149 s each on 16 vCPUs (AMD EPYC, Intel Xeon).", "HSE06 single point, 4 runs (160 atoms): 396 to 776 s each on 16 vCPUs (AMD EPYC, Intel Xeon)."]}